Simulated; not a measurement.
{"formula": "Sr2SnBiAs", "space_group": "P2_1/m", "property": "Bader charges", "method": {"name": "r²SCAN+rVV10, with Bader's analysis of the density", "program": "our DFT code", "known_error": "In our tests on over 100 crystals, our DFT code's and VASP's mean charges of an element differed by 0.01 e in the median, and by about 0.3 e at most, in perchlorates, where our DFT code's match a calculation with all the electrons."}, "notes": ["A Bader charge is not an oxidation state: in a salt it's usually smaller, and in an alloy it also counts how the atoms share the space.", "Our own script averages the atoms' charges, and gives any maximum of the density on a bond between two like atoms of a non-metal or metalloid to those atoms.", "The values leave out spin–orbit coupling.", "The remaining notes are on the crystal's structure and ground state.", "The ground state's two gaps alone don't show whether spin–orbit coupling has inverted the bands.", "Without spin–orbit coupling, the gap in r²SCAN+rVV10 of a compound of Pb, Bi or Po can be far wider than the real one, as it is in PbTe and Bi₂Te₃.", "With spin–orbit coupling a gap in r²SCAN+rVV10 is usually too narrow, unless the bands are inverted, so it needn't be nearer the real one than the gap without."], "structure": {"cell": {"a": 7.134, "b": 4.549, "c": 11.144, "beta": 105.68}, "sites": [["Sr", "2e", 0.1338, 0.25, 0.3718], ["Sr", "2e", 0.7739, 0.25, 0.0164], ["Sn", "2e", 0.3473, 0.25, 0.7788], ["Bi", "2e", 0.6383, 0.25, 0.3909], ["As", "2e", 0.9908, 0.25, 0.8195]], "relaxed_in": "r²SCAN+rVV10", "starting_structure": "a calculated one from the Alexandria database"}, "values": {"mean_charges_e": {"Sr": 1.4, "Sn": -0.22, "Bi": -0.92, "As": -1.66}, "mean_basin_volumes_Å3": {"Sr": 22.1, "Sn": 38.5, "Bi": 49.0, "As": 42.2}}, "ground_state": {"method": "r²SCAN+rVV10", "program": "our DFT code", "energy_above_hull_meV_per_atom": 54, "magnetic_order": "none"}, "run_times": {"this_property": ["Our DFT code, r²SCAN+rVV10 single point with Bader charges (10 atoms, 120 k-points): 8 s on 16 vCPUs (AMD EPYC)."]}}